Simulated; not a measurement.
{"formula": "Fe4CoAl2", "space_group": "R-3m", "property": "vacancy", "of": {"defect": "Al vacancy", "ends_as": "Co on Al's site beside a vacancy of Co", "charge": 0}, "method": {"name": "r²SCAN supercell, relaxed in a fixed cell", "program": "dft", "known_error": "In 25 pure metals the vacancy's energy was 0.3 eV from the measured one on average and up to 1.1 eV off; no alloy or metallic compound was checked, and of magnetic compounds only two oxides, whose O vacancies were 0.3 and 0.9 eV too high."}, "notes": ["It is in a ferromagnetic supercell of 77 atoms that repeats every 10.3 Å.", "In the compound the chemical potential of Al is at most its element's, and wherever it is lower, the vacancy costs less by as much.", "The remaining notes are on the crystal's structure and ground state.", "r²SCAN puts the magnetic metals Cr, Fe and Co too low in energy beside many of their compounds, so one that has been made can seem unstable, most of all where that element is among its competing phases.", "r²SCAN can give a metal moments that are too large, or that the real one lacks, and can choose the wrong order."], "structure": {"cell": {"a": 4.079, "c": 17.462}, "sites": [["Fe", "6c", 0, 0, 0.1369], ["Fe", "6c", 0, 0, 0.4339], ["Co", "3a", 0, 0, 0], ["Al", "6c", 0, 0, 0.2844]], "relaxed_in": "r²SCAN", "starting_structure": "a calculated one from the Alexandria database"}, "values": {"formation_energy_with_its_atom_put_in_its_element_eV": 2.15, "the_same_with_no_atom_moved_eV": 3.45, "element_as": "fcc Al (space group Fm-3m)", "change_of_net_moment_muB": 2.3}, "ground_state": {"method": "r²SCAN", "program": "dft", "energy_above_hull_meV_per_atom": 54, "magnetic_order": "ferromagnetic"}, "notes_on_the_results": {"notes": ["Relaxing moves the nearest atoms: 3 Co by 0.04 to 2.45 Å inwards; 8 Fe by between 0.12 Å inwards and 0.04 Å outwards; 3 Al by 0.02 Å inwards on average. One Co atom moves into the empty site and leaves its own, so the defect is an antisite beside a vacancy of Co. The distances that shorten by 0.4 Å or more, to under 3.6 Å, are 2 Co–Fe from 2.94 to 2.44 Å, 1 Co–Fe from 5.03 to 2.44 Å, 2 Co–Co from 4.08 to 2.46 Å, 1 Co–Fe from 4.16 to 2.55 Å, 2 Co–Fe from 4.73 to 2.89 Å and 1 Al–Co from 4.79 to 2.91 Å.", "A learned potential (PET-OMat) gave DFT its first guess. It also pushed the atoms around this vacancy to look for other minima, and the lowest that it reached in that way led DFT to the form that counts. Such a search can miss a still lower one. Also relaxed: the same site from its first guess, 0.77 eV higher (its largest move is Fe's 0.25 Å). That comparison is only on the relaxation's coarser k-points."]}, "run_times": {"this_property": ["The learned potential PET-OMat, relaxations of a supercell with a vacancy (76 atoms, 1 defect position): 46 s on 16 vCPUs (AMD EPYC).", "r²SCAN relaxation in a fixed cell, 3 runs (3×3×3 k-mesh, spin-polarised): from 3.9 min (76 atoms, 6 steps) to 8.9 min (76 atoms, 5 steps) on 16 vCPUs, summing to 17 min.", "r²SCAN single point, 2 runs (7 atoms, spin-polarised): 88 s (297 k-points) and 2.8 min (1,980 k-points) on 4 vCPUs.", "r²SCAN single point (76 atoms, 3×3×3 k-mesh, spin-polarised): 2.5 min on 16 vCPUs (AMD EPYC).", "r²SCAN single point (76 atoms, 180 k-points, spin-polarised): 18 min on 32 vCPUs (Intel Xeon).", "Together these used 16 vCPU-hours.", "Its runs, timed or not, include those on the perfect crystal, but not any shared ones behind its element's energy."]}}